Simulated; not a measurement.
{"formula": "RaSr2Bi2", "space_group": "P-3m1", "property": "refractive index and optical absorption", "method": {"name": "r²SCAN+rVV10 by independent particles, moved to HSE06's gap, without excitons, local fields, phonons or spin–orbit coupling", "program": "dft", "known_error": "In our tests on 54 crystals with direct gaps over 1.2 eV, it missed the refractive index measured below the gap by 3% on average, while Abbe numbers were about a quarter too high, and absorption near the edge was often only half the measured."}, "notes": ["If p, d or f levels of Bi form a band edge, spin–orbit coupling mixes them, which can shrink the spread between polarisations.", "The onsets share the error of HSE06's gap. In our tests on 56 compounds of Tl, Pb or Bi, HSE06 without spin–orbit coupling missed the measured gap by 0.5 eV on average, and was usually too wide.", "The remaining notes are on the crystal's structure and ground state.", "Nearly all the compounds of Ra from which the hull is built are copies of like elements' compounds, so a missing competing phase is likelier than usual.", "Without spin–orbit coupling, the gap in r²SCAN+rVV10 of a compound of Pb, Bi or Po can be far wider than the real one, as it is in PbTe and Bi₂Te₃.", "With spin–orbit coupling a gap in r²SCAN+rVV10 is usually too narrow, so it needn't be nearer the real one than the gap without."], "caution": "Some of these results are doubtful; see the notes after them.", "values": {"refractive_index_at_long_wavelengths": 2.88, "electronic_permittivity": 8.28, "refractive_index_at_589_nm": 3.98, "refractive_index_at_589_nm_by_polarisation": {"across c": 3.74, "along c": 4.42}, "birefringence_at_long_wavelengths": 0.073, "birefringence_at_589_nm": 0.68, "abbe_number": null, "onset_of_direct_absorption_at_1_per_μm_eV": 1.53, "onset_above_band_gap_eV": 0.23, "onset_of_direct_absorption_at_10_per_μm_eV": 2.0, "direct_absorption_at_589_nm_per_μm": 16, "efficiency_of_an_ideal_solar_cell_0.5_μm_thick_by_direct_absorption_percent": 27.8}, "structure": {"cell": {"a": 5.526, "c": 8.632}, "sites": [["Ra", "1a", 0, 0, 0], ["Sr", "2d", "1/3", "2/3", 0.3557], ["Bi", "2d", "1/3", "2/3", 0.7584]], "relaxed_in": "r²SCAN+rVV10", "starting_structure": "a guess, made by putting other elements into another crystal's structure, with its cell estimated from like compounds, by learned potentials and a fit to DFT's volumes"}, "ground_state": {"method": "r²SCAN+rVV10", "program": "dft", "energy_above_hull_meV_per_atom": 0, "magnetic_order": "none"}, "notes_on_the_results": {"notes": ["Every transition is moved up by 0.02 eV, which makes the least direct gap 1.29 eV, as in HSE06. That is also its band gap.", "The transition across r²SCAN+rVV10's least direct gap, at Γ, is allowed: its Kane energy 2|p|²/m is 3.23 eV, as a mean over polarisations (0.00 across c and 9.7 along c).", "Some polarisation reaches 1 per μm at 1.32 eV, and at 1.66 eV all of them do, a spread of 0.33 eV. By axis, it is first reached at 1.66 eV across c and 1.32 eV along c.", "Up to 8 eV, the mean ε₂, smoothed by 0.1 eV, has peaks of 13 at 2.8 eV, 7.4 at 4.7 eV and 2.3 at 7.5 eV.", "Light of 589 nm lies above the direct gap, so the index there is the real part of a complex one, which we haven't tested and which can change fast with the wavelength. The mean index doesn't rise from 656 nm to 486, where it is 3.65 and 3.60, so it has no Abbe number.", "Sunlight (AM1.5G) offers 36.0 mA/cm² above the band gap of 1.29 eV, of which a film 500 nm thick on a mirror, with no reflection at its front, absorbs 30.5. With only the radiative loss of a perfect absorber with that gap, a film's efficiency would be 27.8%.", "Spin–orbit coupling, which is left out, narrows the least direct gap by 0.37 eV, and may move the onsets by as much. A solar cell's efficiency could be far from this one."]}, "run_times": {"this_property": ["HSE06 single point with band energies (5 atoms, 100 k-points, bands at 5 k-points): 38 s on 16 vCPUs (Intel Xeon).", "r²SCAN+rVV10 single point with independent-particle optics, 2 runs (5 atoms, 100 k-points): 24 s (1 k-point for the optics, 26 empty bands) and 4.5 min (53 empty bands, k·p interpolation between the k-points) on 4 vCPUs (Intel Xeon).", "Together these used 30 vCPU-minutes."]}}